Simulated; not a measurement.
{"material": "amorphous SiO₂/largely crystalline HfO₂ with an oxide layer of 75% Sn and 25% Y", "family": "dipole layers between amorphous silica and largely crystalline hafnia", "design": {"dopant": "Sn", "codopant": "Y", "share": 25}, "added_cations_1e14_per_cm2": {"Sn": 5.44, "Y": 1.81}, "method": "Learned potentials made this structure. NEP89 quenched the two films, and PET-MAD relaxed them, and then, with every mass set to 25 u, melted the middle of the stack at 5000 K, held it at 3200 K for 4.5 ps, cooled it to 1400 K in 9 ps and then to 100 K, and relaxed it. r²SCAN at 500 eV (PAW, Γ point, dipole correction) then relaxed it for up to 12 steps, towards 0.12 eV/Å. Atoms tagged 0 stayed where the potentials put them, and those tagged 2 moved as one body. The undoped stacks' and crystalline oxides' values were calculated beforehand in the DFT code, with the same PAW files. A threshold shift is the vacuum step of a blank, which is the same stack with a layer of HfO₂, less this stack's.", "check_against_measurements": "This method missed its check: for six elements, differences between mean shifts were 0.32 V off, where 0.25 was allowed and predicting no change gives 0.44. That supports a large change's direction, and not its size. The other quantities are unchecked. No measured shift was compared for Sn. Measured with Y alone, in other stacks: −0.14 V for 0.1 nm of its oxide, and −0.22 V for 0.7 nm (Zheng et al., IEEE Transactions on Electron Devices, 2022).", "limits": "There is no silicon channel, gate metal or fixed charge, and the layer was put at the interface by hand. The potentials have no explicit long-range electrostatics. PET-MAD's energies favour large dipoles more than r²SCAN's do, so it probably exaggerates differences between layers. The slab's free faces can set its gap. The melt's height is fixed by an assumed volume for each oxide, which the added thickness mostly repeats.", "note": "This is one small glass. Its step scatters from glass to glass by 0.6 to 1.2 V, depending on the layer, so only the mean of many is a prediction. A state's shares are as the DFT code divides it among the atoms, and another division would give other shares.", "zero_of_the_shifts": "The blank only adds HfO₂ to HfO₂, which should shift nothing, yet its vacuum step lies 0.26 ± 0.05 V from that of the stack with no layer, for an unknown cause. So the zero of these shifts is unsure by about that much, and those from the blank were mostly more negative than the measured ones. This layer's mean shift is negative from the blank and positive from the stack with no layer, so the calculation doesn't show which way it moves a threshold.", "threshold_shift_of_all_cells_V": {"mean": -0.056, "standard_error": 0.067, "cells": 123, "mean_from_the_stack_with_no_layer": 0.187}, "r2SCAN": {"vacuum_step_hafnia_less_silica_eV": -0.491, "slab_gap_eV": 2.661, "highest_filled_state_shares": {"O": 0.95, "Si": 0.0, "Hf": 0.04, "Y": 0.0, "Sn": 0.0}, "lowest_empty_state_shares": {"O": 0.58, "Si": 0.05, "Hf": 0.03, "Y": 0.01, "Sn": 0.34}, "threshold_shift_V": -1.184, "largest_force_left_eV_per_angstrom": 0.111, "dopants": {"Sn": {"effective_coordination_number": 4.78, "oxygen_bond_angstrom": 2.018, "share_of_its_oxygens_on_Si": 0.41, "share_of_its_oxygens_on_Hf": 0.69}, "Y": {"effective_coordination_number": 5.35, "oxygen_bond_angstrom": 2.3, "share_of_its_oxygens_on_Si": 0.25, "share_of_its_oxygens_on_Hf": 0.92}}, "Si_O_Si_bridges": 39, "oxygens_on_one_Si": 18, "O_O_bonds": 0}, "structure_from_the_learned_potentials": {"cell_angstrom": [10.5, 10.5, 30.0], "elements": "O O O Si O O O Si Si Si O O O O Si O O O O O O O O O O Si Si O O O Si Si O Si O O Si O O O Si Si Si O Si O O Si O O O O O O O O Si O Si O O Si Si O Si O Si Si O Si O O O Hf O O Hf O O Hf O O O Hf O O Hf Hf Hf O O Hf Hf O O O Hf Hf O O O O O O O Hf O Hf Hf Hf O O O O O O O Hf O O Hf O O Hf O Hf O O O Hf Hf O Hf O O O O O O O O Hf Hf O O Y O Sn O O O O O O Sn Y O O O Sn Sn O O Sn O Sn O", "tags": "10011101101011011000001010011010111000100000101001110010001011000011011122122111111212222111221121222212211112121222111122112111111121211222212111111111111111111111111", "positions_angstrom": [[7.17, 7.321, 13.261], [8.244, 7.063, 5.401], [1.873, 1.411, 7.22], [9.246, 2.401, 15.487], [2.433, 3.522, 13.736], [2.267, 6.277, 10.425], [1.326, 9.439, 7.489], [6.516, 4.944, 10.877], [9.894, 2.725, 9.839], [7.905, 9.722, 8.696], [3.424, 10.353, 16.689], [9.821, 8.393, 6.679], [5.532, 6.014, 11.567], [7.809, 0.727, 12.555], [4.308, 3.884, 6.609], [10.173, 10.404, 11.376], [0.386, 2.225, 15.455], [9.495, 9.501, 9.026], [7.973, 9.884, 5.485], [5.726, 4.216, 5.886], [7.394, 2.097, 5.753], [3.8, 10.243, 7.714], [8.798, 3.43, 16.638], [7.485, 3.846, 7.802], [7.295, 5.693, 9.646], [7.238, 3.66, 6.189], [0.405, 1.994, 6.969], [3.231, 3.833, 10.725], [9.62, 4.817, 19.14], [1.698, 5.361, 7.956], [3.185, 8.572, 12.979], [2.68, 9.256, 8.337], [5.729, 3.606, 10.336], [1.048, 9.516, 11.186], [0.628, 2.618, 10.866], [7.784, 0.582, 7.815], [1.443, 4.853, 6.425], [3.001, 4.612, 5.915], [5.027, 6.673, 14.236], [8.394, 4.509, 5.411], [8.338, 4.94, 8.66], [3.43, 1.327, 7.61], [1.965, 6.646, 8.895], [0.536, 7.417, 8.952], [5.609, 7.095, 12.79], [4.382, 4.26, 8.213], [9.43, 4.255, 9.641], [0.031, 8.687, 8.082], [7.431, 8.528, 7.658], [2.016, 9.634, 9.84], [0.468, 7.997, 11.406], [4.675, 8.388, 12.315], [0.649, 3.451, 6.332], [0.347, 5.81, 5.622], [7.521, 9.996, 10.259], [4.195, 2.248, 6.522], [9.213, 5.822, 5.937], [9.158, 5.789, 7.564], [4.139, 10.104, 15.242], [9.852, 1.128, 6.089], [2.782, 7.042, 16.633], [8.602, 0.38, 11.176], [8.248, 0.815, 6.261], [3.086, 7.684, 8.276], [8.273, 8.459, 6.242], [10.147, 2.132, 8.365], [1.399, 6.731, 11.735], [4.267, 3.386, 9.599], [3.798, 1.894, 9.082], [3.928, 5.945, 16.982], [0.562, 5.399, 12.179], [2.196, 9.708, 12.325], [9.197, 0.997, 22.324], [5.274, 9.834, 23.024], [2.454, 7.117, 12.877], [4.0, 2.691, 24.222], [5.473, 6.154, 22.712], [1.232, 8.002, 19.004], [5.9, 9.371, 21.007], [0.978, 3.842, 19.302], [6.591, 9.87, 18.434], [5.388, 2.557, 20.63], [3.874, 8.258, 18.905], [2.893, 7.717, 23.968], [9.568, 7.801, 21.815], [1.105, 4.367, 22.529], [5.367, 2.621, 22.682], [7.827, 0.954, 23.86], [0.435, 6.364, 22.512], [7.862, 1.633, 19.452], [8.037, 6.001, 15.621], [9.797, 8.793, 15.799], [2.653, 4.37, 23.831], [3.454, 9.672, 24.417], [8.967, 4.032, 21.946], [7.248, 6.694, 21.664], [0.034, 2.565, 22.788], [6.184, 0.678, 20.052], [6.072, 8.103, 23.513], [6.922, 5.942, 24.209], [3.859, 4.274, 22.186], [6.387, 4.34, 22.305], [3.721, 5.156, 18.387], [8.787, 9.476, 23.822], [1.198, 8.312, 23.059], [9.748, 8.271, 19.014], [5.427, 6.676, 17.026], [4.507, 4.347, 20.045], [8.011, 5.208, 20.379], [8.048, 7.576, 23.383], [5.746, 3.177, 13.698], [9.196, 2.624, 24.341], [5.606, 9.461, 15.511], [1.522, 2.7, 24.394], [1.623, 6.126, 24.273], [1.177, 0.708, 22.853], [9.857, 9.883, 20.347], [4.663, 2.691, 15.272], [5.936, 1.792, 16.42], [0.349, 2.238, 20.625], [10.284, 9.804, 22.26], [3.926, 7.744, 22.31], [2.257, 9.565, 20.99], [2.726, 0.876, 20.268], [6.21, 0.011, 24.599], [1.533, 1.089, 16.816], [9.991, 7.338, 17.14], [7.815, 8.797, 16.065], [4.155, 0.973, 14.418], [2.81, 7.708, 20.5], [6.511, 7.32, 15.437], [2.756, 3.066, 19.858], [7.959, 4.268, 23.707], [1.04, 4.619, 17.426], [6.49, 0.893, 22.295], [1.509, 6.18, 20.79], [8.161, 7.05, 19.248], [6.72, 2.707, 24.19], [9.352, 6.0, 23.719], [3.876, 0.895, 22.346], [4.078, 5.982, 24.231], [9.535, 5.26, 16.951], [2.752, 1.091, 23.992], [9.455, 9.937, 17.905], [8.878, 3.101, 14.039], [9.087, 5.969, 13.634], [1.07, 9.688, 16.183], [1.742, 4.103, 15.565], [7.65, 4.423, 11.949], [8.669, 1.877, 10.493], [8.636, 0.878, 15.679], [4.694, 6.315, 20.63], [0.35, 2.24, 18.114], [2.823, 2.498, 16.329], [6.988, 0.089, 16.625], [6.007, 7.803, 19.39], [3.271, 8.969, 14.518], [6.443, 4.734, 19.425], [3.756, 4.76, 15.818], [1.753, 3.752, 11.956], [2.434, 8.77, 17.566], [9.926, 7.838, 14.16], [0.074, 5.14, 15.147], [7.386, 2.638, 12.858], [1.747, 0.199, 18.63], [9.692, 1.067, 19.271], [4.329, 0.603, 19.355]]}, "structure_after_r2SCAN": {"cell_angstrom": [10.5, 10.5, 30.0], "elements": "O O O Si O O O Si Si Si O O O O Si O O O O O O O O O O Si Si O O O Si Si O Si O O Si O O O Si Si Si O Si O O Si O O O O O O O O Si O Si O O Si Si O Si O Si Si O Si O O O Hf O O Hf O O Hf O O O Hf O O Hf Hf Hf O O Hf Hf O O O Hf Hf O O O O O O O Hf O Hf Hf Hf O O O O O O O Hf O O Hf O O Hf O Hf O O O Hf Hf O Hf O O O O O O O O Hf Hf O O Y O Sn O O O O O O Sn Y O O O Sn Sn O O Sn O Sn O", "tags": "10011101101011011000001010011010111000100000101001110010001011000011011122122111111212222111221121222212211112121222111122112111111121211222212111111111111111111111111", "positions_angstrom": [[7.252, 7.18, 13.328], [8.244, 7.063, 5.401], [1.873, 1.411, 7.22], [9.328, 2.268, 15.535], [2.421, 3.397, 13.76], [2.285, 6.281, 10.418], [1.326, 9.439, 7.489], [6.551, 4.852, 10.916], [9.913, 2.722, 9.842], [7.905, 9.722, 8.696], [3.488, 10.192, 16.772], [9.821, 8.393, 6.679], [5.585, 5.91, 11.64], [7.858, 0.676, 12.558], [4.308, 3.884, 6.609], [10.226, 10.373, 11.392], [0.46, 2.057, 15.523], [9.495, 9.501, 9.026], [7.973, 9.884, 5.485], [5.726, 4.216, 5.886], [7.394, 2.097, 5.753], [3.8, 10.243, 7.714], [8.858, 3.293, 16.676], [7.485, 3.846, 7.802], [7.309, 5.646, 9.691], [7.238, 3.66, 6.189], [0.405, 1.994, 6.969], [3.238, 3.845, 10.721], [9.67, 4.628, 19.192], [1.698, 5.361, 7.956], [3.283, 8.516, 13.002], [2.68, 9.256, 8.337], [5.737, 3.553, 10.328], [1.11, 9.487, 11.216], [0.662, 2.622, 10.849], [7.784, 0.582, 7.815], [1.443, 4.853, 6.425], [3.001, 4.612, 5.915], [5.089, 6.576, 14.297], [8.394, 4.509, 5.411], [8.338, 4.94, 8.66], [3.43, 1.327, 7.61], [1.965, 6.646, 8.895], [0.536, 7.417, 8.952], [5.688, 6.994, 12.859], [4.382, 4.26, 8.213], [9.444, 4.248, 9.624], [0.031, 8.687, 8.082], [7.431, 8.528, 7.658], [2.033, 9.64, 9.841], [0.525, 7.976, 11.426], [4.778, 8.3, 12.362], [0.649, 3.451, 6.332], [0.347, 5.81, 5.622], [7.534, 9.985, 10.26], [4.195, 2.248, 6.522], [9.213, 5.822, 5.937], [9.158, 5.789, 7.564], [4.27, 9.96, 15.358], [9.852, 1.128, 6.089], [2.88, 6.893, 16.692], [8.647, 0.352, 11.174], [8.248, 0.815, 6.261], [3.086, 7.684, 8.276], [8.273, 8.459, 6.242], [10.147, 2.132, 8.365], [1.447, 6.706, 11.761], [4.273, 3.38, 9.601], [3.798, 1.894, 9.082], [4.012, 5.782, 17.059], [0.621, 5.365, 12.197], [2.295, 9.651, 12.326], [9.212, 0.786, 22.397], [5.289, 9.623, 23.097], [2.526, 7.076, 12.88], [4.015, 2.48, 24.295], [5.488, 5.944, 22.785], [1.283, 7.816, 19.053], [5.946, 9.155, 21.09], [1.024, 3.665, 19.398], [6.676, 9.593, 18.54], [5.425, 2.342, 20.695], [3.937, 8.041, 18.988], [2.908, 7.506, 24.041], [9.592, 7.602, 21.884], [1.12, 4.156, 22.602], [5.382, 2.41, 22.755], [7.842, 0.744, 23.933], [0.451, 6.153, 22.585], [7.909, 1.389, 19.494], [8.119, 5.857, 15.696], [9.923, 8.571, 15.805], [2.668, 4.159, 23.904], [3.469, 9.461, 24.49], [8.996, 3.844, 22.016], [7.264, 6.493, 21.715], [0.05, 2.354, 22.862], [6.226, 0.453, 20.126], [6.088, 7.892, 23.586], [6.937, 5.731, 24.282], [3.874, 4.064, 22.259], [6.403, 4.129, 22.378], [3.796, 4.98, 18.454], [8.802, 9.265, 23.895], [1.214, 8.101, 23.132], [9.802, 8.105, 19.058], [5.518, 6.486, 17.09], [4.55, 4.133, 20.117], [8.066, 5.02, 20.449], [8.063, 7.365, 23.456], [5.902, 3.083, 13.97], [9.211, 2.413, 24.414], [5.7, 9.271, 15.682], [1.537, 2.489, 24.467], [1.639, 5.915, 24.346], [1.192, 0.498, 22.926], [9.93, 9.696, 20.4], [4.836, 2.512, 15.541], [6.056, 1.568, 16.692], [0.38, 2.052, 20.69], [10.3, 9.594, 22.333], [3.942, 7.534, 22.383], [2.33, 9.344, 21.047], [2.782, 0.665, 20.352], [6.226, -0.2, 24.672], [1.587, 0.915, 16.888], [10.056, 7.173, 17.197], [7.95, 8.647, 16.039], [4.383, 0.851, 14.574], [2.849, 7.476, 20.567], [6.585, 7.176, 15.511], [2.804, 2.86, 19.91], [7.974, 4.057, 23.78], [1.125, 4.424, 17.512], [6.505, 0.682, 22.368], [1.515, 5.96, 20.844], [8.251, 6.863, 19.319], [6.736, 2.496, 24.263], [9.367, 5.79, 23.792], [3.892, 0.684, 22.419], [4.093, 5.772, 24.304], [9.625, 5.096, 17.039], [2.768, 0.88, 24.065], [9.473, 9.791, 17.932], [9.009, 3.001, 14.071], [9.165, 5.784, 13.725], [1.141, 9.517, 16.248], [1.836, 3.922, 15.637], [7.672, 4.272, 11.971], [8.716, 1.836, 10.482], [8.657, 0.778, 15.675], [4.703, 6.095, 20.712], [0.395, 2.062, 18.175], [2.904, 2.311, 16.378], [7.171, -0.116, 16.787], [6.072, 7.558, 19.502], [3.374, 8.913, 14.537], [6.494, 4.574, 19.507], [3.852, 4.585, 15.9], [1.789, 3.705, 11.991], [2.524, 8.603, 17.656], [10.084, 7.619, 14.172], [0.173, 4.98, 15.244], [7.449, 2.549, 12.987], [1.791, 0.019, 18.702], [9.759, 0.881, 19.331], [4.377, 0.365, 19.433]]}, "run_times": ["melt and quench of 2 cells with the learned potential PET-MAD, 64 runs (167 atoms): 2,192 to 5,399 s each on 4 vCPUs (AMD EPYC, Intel Xeon).", "r²SCAN relaxation, 127 runs (167 atoms): 117 to 1,279 s each on 16 vCPUs (AMD EPYC, Intel Xeon).", "HSE06 single point, 4 runs (167 atoms): 496 to 995 s each on 16 vCPUs (AMD EPYC, Intel Xeon)."]}